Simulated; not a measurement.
{"title": "Co-reactant's ligand exchange, on amorphous InGaZnO₄ with 6.9 OH per nm²: first HfCl₄ binds at O–H and loses Cl as HCl; and in this step H₂O replaces the grafted group's Cl with OH, releasing HCl", "sort": "co-reactant's ligand exchange", "process": "Steps of this sort occur in a co-reactant's half-cycle of atomic layer deposition. These molecules and this surface are one of many combinations that were calculated for comparison, and need not be a working process.", "equation": "O–HfCl₃* + H₂O → O–HfCl₂(OH)* + HCl", "notation": "A star marks what is bound to the surface. The atoms before a grafted atom count the surface's hydrogens that its ligands have taken, and it may be bonded to more.", "surface": "amorphous InGaZnO₄ with 6.9 OH per nm², carrying the product of O–H* + HfCl₄ → O–HfCl₃* + HCl. As first prepared, its Hf atom was bonded to one O and one OH of the face's own", "molecules": ["HfCl₄, hafnium tetrachloride", "H₂O, water", "HCl, hydrogen chloride"], "series": [{"series": "on several surfaces: first HfCl₄ binds at X–H and loses Cl as HCl; and in this step H₂O replaces the grafted group's Cl with OH, releasing HCl", "what_changes": "the surface", "here": "amorphous InGaZnO₄ with 6.9 OH per nm²"}, {"series": "on amorphous InGaZnO₄ with 6.9 OH per nm²: first MCl₄ binds at O–H and loses Cl as HCl; and in this step H₂O replaces the grafted group's Cl with OH, releasing HCl", "what_changes": "the central atom M", "here": "Hf"}, {"series": "on amorphous InGaZnO₄ with 6.9 OH per nm²: first HfL₄ binds at O–H and loses L as HL; and in this step H₂O replaces the grafted group's L with OH, releasing HL", "what_changes": "the ligand L", "here": "Cl"}], "method": {"slab": "The slab was cut from a glass that the learned potential PET-MAD-S 1.6 quenched from the melt, and that r²SCAN+rVV10 relaxed to zero stress. Its lower part is held, and carries three split water molecules. That potential placed the water, and annealed the slab, and r²SCAN+rVV10 then chose among several forms. This is one patch of 1.2 nm² of one glass, whose sites differ from each other and from other patches'. For this record DFT relaxed all but the 49 held atoms of the slab's 108 (Ga₁₂HfIn₁₂Zn₁₂H₁₃O₅₅Cl₃), in a periodic cell of 10.83 by 10.76 Å at 88° (1.16 nm²) that is 30 Å high.", "dft": "Plane-wave PAW DFT in our DFT code, with a cutoff of 540 eV (around which the plane waves fade out), the Γ point alone, Gaussian smearing of 0.01 eV and a dipole correction. Each gas is one molecule in a box, at the same cutoff. Structures were converged on r²SCAN+rVV10's own forces, to 0.03 eV/Å unless a doubt says otherwise, by our optimiser, in which a learned potential only chooses the next point. Each energy is then a single point with a search for lower electronic states, magnetic ones included. The values in HSE06-D3(BJ), rev-vdW-DF2, RPBE and ωB97M-V are such single points on r²SCAN+rVV10's structures, and not those methods' own minima or saddles. RPBE has no dispersion term, so can put a state that dispersion binds, as it does a large adsorbed molecule, far too high.", "search": "Paths were searched with the potential PET-MAD (PET-MAD-S 1.6, learned from r²SCAN without spin), with D3(BJ) added. From 10 choices of reacting atoms it relaxed 215 poses with the bonds half made, tried to climb from 38 of them to saddles, and drove the bonds from 20 other starts, and found 6 paths, repeats included. The choices were of these sorts: at the grafted Hf, with the molecule's hydrogen going straight to the Cl; at the grafted Hf, with the molecule's proton passed on by an OH bonded to two Zn; at the grafted Hf, with the molecule's proton passed on by an OH bonded to one Ga and one In; at the grafted Hf, with the molecule's proton passed on by an OH bonded to one Hf and one In. A second learned potential made 180 further searches for saddles and relaxed 200 poses of the adsorbed gas. The path that is given began as the second potential's proposal. 4 of the lowest paths were then tried in DFT. The record gives one that runs downhill from the gas if there is one, and otherwise the lowest, preferring those without side reactions. Each saddle has a negative curvature in DFT, and was followed down on both sides. A lower path, or another reaction altogether, may exist. Any barrier between the gas and the path's start wasn't searched for in DFT. For the product, DFT also began from a like step's form, with this step's elements put in and relaxed on a learned potential.", "zero_point_terms": "They are harmonic, from the vibrations of 17 atoms at and around the reacting bonds, with all the others held. Each is for r²SCAN+rVV10's own states, and needn't suit a method whose value is between others.", "warnings": "The optimiser's points go through the program's interface for dynamics, which can warn of a trajectory's energy whenever the search jumps to an unrelated structure. A real change of electronic state at a given structure shows against its single point, and is then listed as a doubt."}, "known_errors": ["This sort of step missed our check against measurements. Against 4 measured apparent activation energies, of silanes with silica's OH and of water with Al–CH₃, with zero-point terms added, r²SCAN+rVV10 was off by 0.27 eV on average (31% of their mean size), and too low in 2. On the same structures the error was 0.26 eV (30%) in HSE06-D3(BJ), 0.28 eV (33%) in rev-vdW-DF2, 0.48 eV (56%) in RPBE. Of 5 differences over 0.3 eV between those cases, r²SCAN+rVV10 had the right sign in 3, and was off by 0.45 eV (55%) on average. One reference was measured in supercritical CO₂, and one is our slope through two measured rates. No barrier of a metal precursor, or on a nitride, was checked. As a rough test of energies, one molecule's ligand exchanges in r²SCAN+rVV10 released this share of a whole cycle's measured heat, which includes the film's condensation: 72% for Al₂O₃.", "In 97 random steps of this kind, searched with one potential, a second search with twice the tries found a path more than 0.1 eV lower, or one with no barrier, in 16, where barriers averaged 0.9 eV. Three slower ones hadn't ended, and neither search can find a mechanism that wasn't among its routes.", "On our structures, mostly of non-metals, VASP's single points repeated 133 of r²SCAN+rVV10's barriers to 0.008 eV on average (1% of their mean size), and 159 reaction energies to 0.012 eV (1%). A finer k-mesh moved such values by under 0.01 eV on average (under 1%), and by 0.17 eV at most.", "Energies are electronic ones, extrapolated to no smearing, with no zero-point, thermal or entropy terms and no spin–orbit coupling. They hold for this slab and coverage, and the slab's size wasn't varied for this case."], "doubts": ["Some of these results are doubtful; see the notes after them."], "reacting_bonds": {"site_and_mechanism": "at the grafted Hf, with the molecule's proton passed on by an OH bonded to one Hf and one In", "bonds_to_form": ["Hf105–O109", "H110–O100", "H95–Cl107"], "bonds_to_break": ["O109–H110", "O100–H95"], "bonds_free_to_break_or_stay": ["In63–Cl107", "Hf105–Cl107"]}, "outcome": "6 saddles were found on the path. The path's largest rise is from intermediate 3 to the products apart.", "values": [{"quantity": "barrier", "definition": "The energy of saddle 6 less that of intermediate 3. It's the path's largest rise from a minimum to a later saddle. In RPBE, another of the path's saddles or minima gives a larger value, which is the one given.", "eV": {"r²SCAN+rVV10": 1.32, "HSE06-D3(BJ)": 1.28, "rev-vdW-DF2": 1.2, "RPBE": 1.17, "ωB97M-V": 1.3}, "agreement": "The slab's 4 methods with dispersion span 0.12 eV, or 9% of r²SCAN+rVV10's value.", "zero_point_term_to_add_eV": {"r²SCAN+rVV10": -0.12}}, {"quantity": "saddle's energy from the gas", "definition": "The energy of saddle 6 less that of the reactants apart. It's negative where the saddle lies below the gas's level. In HSE06-D3(BJ), rev-vdW-DF2 and RPBE, another of the path's saddles or minima gives a larger value, which is the one given.", "eV": {"r²SCAN+rVV10": 0.08, "HSE06-D3(BJ)": 0.2, "rev-vdW-DF2": 0.12, "RPBE": 0.57, "ωB97M-V": -0.07}, "agreement": "The slab's 4 methods with dispersion disagree on the sign, and span 0.27 eV. RPBE, without dispersion, has the same sign as r²SCAN+rVV10.", "zero_point_term_to_add_eV": {"r²SCAN+rVV10": 0.0}}, {"quantity": "reverse barrier, out of an earlier well", "definition": "The energy of saddle 1 less that of intermediate 3. It's the largest such rise on the way back from the path's end. Intermediate 3 comes before the step's own change is complete, and from the path's end back to it the largest rise is only 0.52 eV in r²SCAN+rVV10.", "eV": null, "withheld_because": ["The largest rise on the way back undoes a change that came before the step's own saddle, so it isn't the equation's reverse."]}, {"quantity": "largest rise", "definition": "Each method's own largest rise from one state to a later one, between the reactants and the products, among the states that it calculated. In r²SCAN+rVV10 it's from intermediate 3 to the products apart.", "eV": {"r²SCAN+rVV10": 1.57, "HSE06-D3(BJ)": 1.54, "rev-vdW-DF2": 1.41, "RPBE": 1.17, "ωB97M-V": 1.54}, "agreement": "The slab's 4 methods with dispersion span 0.16 eV, or 10% of r²SCAN+rVV10's value.", "zero_point_term_to_add_eV": {"r²SCAN+rVV10": -0.16}}, {"quantity": "adsorption energy", "definition": "The energy of intermediate 3 less that of the reactants apart. It's negative where the gas binds. The value includes a change of the surface's own, in which Ga58–O67, In64–O74, Zn73–Cl106 and Hf105–Cl107 parted. Only places near the reacting sites were searched.", "eV": {"r²SCAN+rVV10": -1.24, "HSE06-D3(BJ)": -1.11, "rev-vdW-DF2": -1.1, "RPBE": -0.57, "ωB97M-V": -1.36}, "agreement": "The slab's 4 methods with dispersion agree on the sign, and span 0.26 eV, or 21% of r²SCAN+rVV10's value. RPBE, without dispersion, has the same sign as r²SCAN+rVV10.", "zero_point_term_to_add_eV": {"r²SCAN+rVV10": 0.12}}, {"quantity": "reaction energy", "definition": "The energy of the products apart less that of the reactants apart. It's negative where the step releases energy. The surface after was relaxed from this path's end, and may not be in its lowest form.", "eV": {"r²SCAN+rVV10": 0.34, "HSE06-D3(BJ)": 0.43, "rev-vdW-DF2": 0.31, "RPBE": 0.43, "ωB97M-V": 0.18}, "agreement": "The slab's 4 methods with dispersion agree on the sign, and span 0.25 eV, or 74% of r²SCAN+rVV10's value. RPBE, without dispersion, has the same sign as r²SCAN+rVV10.", "zero_point_term_to_add_eV": {"r²SCAN+rVV10": -0.03}}, {"quantity": "reaction energy to the lowest product found", "definition": "The same equation's energy, to the lowest product found, which DFT relaxed from a form that this or a like step had reached. This case's series take this value. In it In63 is bonded to O68, O82, O76, O100, O109 and O72; O97 is bonded to H110 and Ga83; Hf105 is bonded to O94, O100, O109, Cl106 and Cl108; O109 is bonded to H111, Hf105 and In63; H110 is bonded to O97. It's the lower of the two in r²SCAN+rVV10, but in ωB97M-V the product of the plain reaction energy lies lower.", "eV": {"r²SCAN+rVV10": 0.29, "HSE06-D3(BJ)": 0.39, "rev-vdW-DF2": 0.27, "RPBE": 0.23, "ωB97M-V": 0.28}, "agreement": "The slab's 4 methods with dispersion agree on the sign, and span 0.12 eV, or 41% of r²SCAN+rVV10's value. RPBE, without dispersion, has the same sign as r²SCAN+rVV10."}, {"quantity": "reaction energy before anything leaves", "definition": "The energy of the path's end less that of the reactants apart.", "eV": {"r²SCAN+rVV10": -0.27, "HSE06-D3(BJ)": -0.21, "rev-vdW-DF2": -0.27, "RPBE": 0.16, "ωB97M-V": -0.3}, "agreement": "The slab's 4 methods with dispersion agree on the sign, and span 0.09 eV, or 33% of r²SCAN+rVV10's value. RPBE, without dispersion, has the opposite sign to r²SCAN+rVV10.", "zero_point_term_to_add_eV": {"r²SCAN+rVV10": 0.01}}, {"quantity": "desorption energy of what leaves", "definition": "The energy of the products apart less that of the path's end. It includes the surface's relaxation afterwards, and no barrier to it was searched for.", "eV": {"r²SCAN+rVV10": 0.61, "HSE06-D3(BJ)": 0.64, "rev-vdW-DF2": 0.58, "RPBE": 0.28, "ωB97M-V": 0.48}, "agreement": "The slab's 4 methods with dispersion agree on the sign, and span 0.16 eV, or 26% of r²SCAN+rVV10's value. RPBE, without dispersion, has the same sign as r²SCAN+rVV10.", "zero_point_term_to_add_eV": {"r²SCAN+rVV10": -0.04}}], "rate_constants": {"about": "log₁₀ of rates in s⁻¹ over one saddle at one site, by harmonic transition-state theory. Each takes its method's energies, and r²SCAN+rVV10's quantum vibrations of the atoms that the zero-point terms cover, with those under 50 cm⁻¹ raised to that. The spread is that of the methods with dispersion. It isn't the whole error, since tunnelling, other paths, anharmonic motion and the other atoms' entropy are left out. None is given where a barrier is too low for the theory, or from a molecule that the method binds by under 3kT. They haven't been checked against measurements, and aren't rates of growth or etching.", "tables": [{"of": "From the gas over saddle 6. It's for a free site and an ideal gas at 1 Torr, and holds while adsorbed molecules mostly desorb again. None is given where they would mostly fill the site. In HSE06-D3(BJ) and RPBE another saddle or minimum gives a larger rise, so there the step is probably slower. The products lie above this saddle, so the whole step can be far slower.", "rates": [{"celsius": 300, "log10_per_second": {"r²SCAN+rVV10": 2.5, "HSE06-D3(BJ)": 1.7, "rev-vdW-DF2": 2.4, "RPBE": -0.9, "ωB97M-V": null}}, {"celsius": 400, "log10_per_second": {"r²SCAN+rVV10": 2.7, "HSE06-D3(BJ)": 2.0, "rev-vdW-DF2": 2.6, "RPBE": -0.2, "ωB97M-V": 3.8}, "spread_in_decades": 1.8}]}, {"of": "From intermediate 3 over saddle 6. The molecule can desorb instead, so this doesn't rank gases by how readily they react. In RPBE another saddle or minimum gives a larger rise, so there the step is probably slower. The products lie above this saddle, so the whole step can be far slower.", "rates": [{"celsius": 100, "log10_per_second": {"r²SCAN+rVV10": -2.6, "HSE06-D3(BJ)": -2.1, "rev-vdW-DF2": -1.1, "RPBE": 1.0, "ωB97M-V": -2.4}, "spread_in_decades": 1.5}, {"celsius": 200, "log10_per_second": {"r²SCAN+rVV10": 0.9, "HSE06-D3(BJ)": 1.3, "rev-vdW-DF2": 2.1, "RPBE": 3.8, "ωB97M-V": 1.1}, "spread_in_decades": 1.2}, {"celsius": 300, "log10_per_second": {"r²SCAN+rVV10": 3.2, "HSE06-D3(BJ)": 3.5, "rev-vdW-DF2": 4.2, "RPBE": 5.6, "ωB97M-V": 3.3}, "spread_in_decades": 1.0}, {"celsius": 400, "log10_per_second": {"r²SCAN+rVV10": 4.8, "HSE06-D3(BJ)": 5.1, "rev-vdW-DF2": 5.7, "RPBE": 6.8, "ωB97M-V": 4.9}, "spread_in_decades": 0.9}]}]}, "notes": ["The search met a form of the surface 0.10 eV below the one that it began from, and energies count from the lower. A state that doesn't share that form may be too high by about as much.", "Where two minima follow each other on the path, the saddle between them wasn't located. They can differ in conformation or in bonding.", "The first search's path had its top at +0.08 eV from the reactants apart in r²SCAN+rVV10, and a saddle at which none of the step's bonds was clearly changing. So the search was repeated from another seed. That gave a path whose saddles and end reach +0.18 eV, and whose last energy, with any further reactions, is +0.45 eV. It was less sound or not clearly better, so this record gives the first. The first's last energy is +0.34 eV."], "states": {"about": "All of these are r²SCAN+rVV10's, unless a key names another method. An atom's number is its place in the cell, and a bonded neighbour is any atom within about 1.3 times the sum of the covalent radii, which at a saddle can be a mere contact. Energies count from the surface before the step, with any arriving gas far away. An imaginary wavenumber is from DFT's curvature along a direction that the optimiser's model gave, so its size is a lower limit. Stiff vibrations are the harmonic ones above 1300 cm⁻¹, of the atoms around the reacting bonds alone. A slab's gap and edges are those of the whole thin slab at its k-points, surface states and underside included, so they aren't the material's own. Where a molecule has no bound empty level, its LUMO is a state of its box. The dipole is the whole cell's, and is positive where its positive end is on top.", "in_order": [{"state": "the surface before the step", "is": "a minimum", "lengths_Å": {"H95–Cl107": 3.76, "O100–H95": 1.02, "In63–Cl107": 2.68, "Hf105–Cl107": 2.54}, "stiff_vibrations_per_cm": [2592, 3798, 3813], "bonded_neighbours_Å": {"In63": "O68 2.05, O82 2.14, O76 2.16, O100 2.22, O72 2.24, Cl107 2.68", "H95": "O100 1.02", "O100": "H95 1.02, Hf105 2.00, In63 2.22", "Hf105": "O94 1.92, O100 2.00, Cl108 2.32, Cl106 2.53, Cl107 2.54", "Cl107": "Hf105 2.54, In63 2.68"}, "bader_charges_e": {"In63": 1.98, "H95": 0.64, "O100": -1.3, "Hf105": 2.53, "Cl107": -0.68}, "gap_eV": {"r²SCAN+rVV10": 2.26, "HSE06-D3(BJ)": 3.4}, "band_edges_from_the_vacuum_eV": {"r²SCAN+rVV10": {"highest_filled": -7.11, "lowest_empty": -4.86}, "HSE06-D3(BJ)": {"highest_filled": -7.93, "lowest_empty": -4.54}}, "dipole_e_Å": -0.94}, {"state": "the arriving gas", "is": "a molecule of H₂O", "lengths_Å": {"O109–H110": 0.96}, "stiff_vibrations_per_cm": [1642, 3811, 3913], "bonded_neighbours_Å": {"O109": "H110 0.96, H111 0.96", "H110": "O109 0.96"}, "bader_charges_e": {"O109": -1.13, "H110": 0.57}, "homo_lumo_gap_eV": {"r²SCAN+rVV10": 7.22, "HSE06-D3(BJ)": 7.97}}, {"state": "the adsorbed complex", "is": "a minimum off the path, the lowest that was found with the gas whole, which may lie at another site", "energy_eV": -0.93, "lengths_Å": {"O109–H110": 0.96, "O109–H104": 1.57, "H111–O66": 1.66}, "stiff_vibrations_per_cm": [1662, 2544, 2877, 3189, 3828, 3861], "bonded_neighbours_Å": {"O66": "H101 0.98, Ga81 1.81", "H104": "O76 1.01", "O109": "H110 0.96, H111 0.99", "H110": "O109 0.96", "H111": "O109 0.99"}, "bader_charges_e": {"O66": -1.27, "H104": 0.67, "O109": -1.22, "H110": 0.58, "H111": 0.65, "sum over the atoms from the gas": 0.02}, "gap_eV": {"r²SCAN+rVV10": 2.26, "HSE06-D3(BJ)": 3.4}, "dipole_e_Å": -0.84}, {"state": "the path's start", "is": "a minimum", "energy_eV": 0.01, "lengths_Å": {"Hf105–O109": 4.35, "H110–O100": 3.97, "H95–Cl107": 3.3, "O109–H110": 0.96, "O100–H95": 0.96, "In63–Cl107": 2.61, "Hf105–Cl107": 2.78}, "other_bonds_since_the_reactants": "O67–Zn73, O74–Hf105 and Ga81–O109 formed, and Ga58–O67 and Zn73–Cl106 parted"}, {"state": "saddle 1", "is": "a saddle", "energy_eV": 0.04, "lengths_Å": {"Hf105–O109": 4.38, "H110–O100": 4.05, "H95–Cl107": 3.2, "O109–H110": 0.96, "O100–H95": 0.96, "In63–Cl107": 2.54, "Hf105–Cl107": 3.19}, "angles_deg": {"H110–O109–Hf105": 126, "Cl107–Hf105–O109": 118, "O109–H110–O100": 54, "H95–O100–H110": 62, "O100–H95–Cl107": 72, "In63–Cl107–H95": 54, "Hf105–Cl107–H95": 48}, "imaginary_wavenumber_per_cm": 49, "stiff_vibrations_per_cm": [1579, 3703, 3767, 3789, 3830, 3862], "bonded_neighbours_Å": {"In63": "O68 2.11, O76 2.17, O82 2.20, O72 2.22, O100 2.23, Cl107 2.54", "H95": "O100 0.96", "O100": "H95 0.96, Hf105 2.08, In63 2.23", "Hf105": "O94 1.92, O100 2.08, O74 2.22, Cl106 2.38, Cl108 2.39", "Cl107": "In63 2.54", "O109": "H110 0.96, H111 0.97, Ga81 2.09", "H110": "O109 0.96"}, "bader_charges_e": {"In63": 1.95, "H95": 0.58, "O100": -1.26, "Hf105": 2.58, "Cl107": -0.7, "O109": -1.19, "H110": 0.62}, "gap_eV": {"r²SCAN+rVV10": 2.18, "HSE06-D3(BJ)": 3.21}, "dipole_e_Å": -0.86, "other_bonds_since_the_reactants": "O67–Zn73, O74–Hf105 and Ga81–O109 formed, and Ga58–O67 and Zn73–Cl106 parted"}, {"state": "intermediate 1", "is": "a minimum", "energy_eV": -0.7, "lengths_Å": {"Hf105–O109": 3.84, "H110–O100": 4.08, "H95–Cl107": 2.87, "O109–H110": 0.96, "O100–H95": 0.97, "In63–Cl107": 2.56, "Hf105–Cl107": 4.48}, "other_bonds_since_the_reactants": "Zn60–O97, Zn62–O68, O66–Ga70, O67–Zn73, O74–Hf105, Zn75–Cl107 and Ga81–O109 formed, and Ga58–O67, In64–O74 and Zn73–Cl106 parted"}, {"state": "intermediate 2", "is": "a minimum", "energy_eV": -0.91, "lengths_Å": {"Hf105–O109": 4.72, "H110–O100": 4.92, "H95–Cl107": 2.37, "O109–H110": 0.97, "O100–H95": 0.97, "In63–Cl107": 2.61, "Hf105–Cl107": 4.61}, "other_bonds_since_the_reactants": "Zn60–O97, Zn62–O68, O66–Ga70, O67–Zn73, O74–Hf105, Zn75–Cl107 and Ga81–O109 formed, and Ga58–O67, Zn62–O74, In64–O74 and Zn73–Cl106 parted"}, {"state": "saddle 2", "is": "a saddle", "energy_eV": -0.66, "lengths_Å": {"Hf105–O109": 3.25, "H110–O100": 3.33, "H95–Cl107": 2.93, "O109–H110": 0.96, "O100–H95": 0.96, "In63–Cl107": 2.57, "Hf105–Cl107": 4.57}, "angles_deg": {"H110–O109–Hf105": 92, "Cl107–Hf105–O109": 110, "O109–H110–O100": 86, "H95–O100–H110": 103, "O100–H95–Cl107": 92, "In63–Cl107–H95": 58, "Hf105–Cl107–H95": 33}, "imaginary_wavenumber_per_cm": 93, "stiff_vibrations_per_cm": [1606, 3693, 3712, 3790, 3822, 3829], "bonded_neighbours_Å": {"In63": "O82 2.14, O68 2.15, O100 2.18, O72 2.23, O76 2.24, Cl107 2.57", "H95": "O100 0.96", "O100": "H95 0.96, Hf105 2.11, In63 2.18", "Hf105": "O94 1.93, O74 1.99, O100 2.11, Cl106 2.43, Cl108 2.46", "Cl107": "In63 2.57, Zn75 2.64", "O109": "H110 0.96, H111 0.97", "H110": "O109 0.96"}, "bader_charges_e": {"In63": 1.96, "H95": 0.59, "O100": -1.27, "Hf105": 2.58, "Cl107": -0.68, "O109": -1.21, "H110": 0.61}, "gap_eV": {"r²SCAN+rVV10": 2.08, "HSE06-D3(BJ)": 3.05}, "dipole_e_Å": -1.15, "other_bonds_since_the_reactants": "Zn60–O97, Zn62–O68, O66–Ga70, O67–Zn73, O74–Hf105 and Zn75–Cl107 formed, and Ga58–O67, In64–O74 and Zn73–Cl106 parted"}, {"state": "intermediate 3", "is": "a minimum", "energy_eV": -1.24, "lengths_Å": {"Hf105–O109": 2.29, "H110–O100": 3.41, "H95–Cl107": 2.64, "O109–H110": 0.96, "O100–H95": 0.96, "In63–Cl107": 2.6, "Hf105–Cl107": 4.58}, "stiff_vibrations_per_cm": [1649, 3121, 3690, 3775, 3807, 3814], "bonded_neighbours_Å": {"In63": "O82 2.13, O68 2.13, O100 2.17, O72 2.27, O76 2.27, Cl107 2.60", "H95": "O100 0.96", "O100": "H95 0.96, Hf105 2.12, In63 2.17", "Hf105": "O94 1.95, O74 2.07, O100 2.12, O109 2.29, Cl106 2.42, Cl108 2.48", "Cl107": "In63 2.60, Zn75 2.64", "O109": "H110 0.96, H111 1.00, Hf105 2.29", "H110": "O109 0.96"}, "bader_charges_e": {"In63": 1.97, "H95": 0.59, "O100": -1.26, "Hf105": 2.65, "Cl107": -0.68, "O109": -1.27, "H110": 0.61}, "gap_eV": {"r²SCAN+rVV10": 1.95, "HSE06-D3(BJ)": 2.84}, "dipole_e_Å": -1.27, "other_bonds_since_the_reactants": "Zn60–O97, Zn62–O68, O67–Zn73, O74–Hf105 and Zn75–Cl107 formed, and Ga58–O67, In64–O74 and Zn73–Cl106 parted"}, {"state": "intermediate 4", "is": "a minimum", "energy_eV": -1.07, "lengths_Å": {"Hf105–O109": 2.26, "H110–O100": 2.34, "H95–Cl107": 2.5, "O109–H110": 0.97, "O100–H95": 0.97, "In63–Cl107": 2.59, "Hf105–Cl107": 4.67}, "other_bonds_since_the_reactants": "Zn60–O97, Zn62–O68, O67–Zn73, O74–Hf105 and Zn75–Cl107 formed, and Ga58–O67, In64–O74 and Zn73–Cl106 parted"}, {"state": "saddle 3", "is": "a saddle", "energy_eV": -1.02, "lengths_Å": {"Hf105–O109": 2.27, "H110–O100": 2.37, "H95–Cl107": 2.52, "O109–H110": 0.97, "O100–H95": 0.97, "In63–Cl107": 2.56, "Hf105–Cl107": 4.69}, "angles_deg": {"H110–O109–Hf105": 109, "Cl107–Hf105–O109": 103, "O109–H110–O100": 97, "H95–O100–H110": 142, "O100–H95–Cl107": 110, "In63–Cl107–H95": 62, "Hf105–Cl107–H95": 25}, "imaginary_wavenumber_per_cm": 47, "stiff_vibrations_per_cm": [1654, 3229, 3644, 3683, 3764, 3831], "bonded_neighbours_Å": {"In63": "O68 2.11, O82 2.15, O100 2.17, O72 2.26, O76 2.29, Cl107 2.56", "H95": "O100 0.97", "O100": "H95 0.97, Hf105 2.11, In63 2.17", "Hf105": "O94 1.96, O100 2.11, O74 2.14, O109 2.27, Cl106 2.38, Cl108 2.47", "Cl107": "In63 2.56, Zn75 2.65", "O109": "H110 0.97, H111 0.99, Hf105 2.27", "H110": "O109 0.97"}, "bader_charges_e": {"In63": 1.97, "H95": 0.6, "O100": -1.26, "Hf105": 2.65, "Cl107": -0.68, "O109": -1.26, "H110": 0.62}, "gap_eV": {"r²SCAN+rVV10": 1.79, "HSE06-D3(BJ)": 2.64}, "dipole_e_Å": -1.51, "other_bonds_since_the_reactants": "Zn62–O68, O67–Zn73, O74–Hf105 and Zn75–Cl107 formed, and Ga58–O67, In64–O74 and Zn73–Cl106 parted"}, {"state": "intermediate 5", "is": "a minimum", "energy_eV": -1.03, "lengths_Å": {"Hf105–O109": 2.28, "H110–O100": 2.42, "H95–Cl107": 2.63, "O109–H110": 0.97, "O100–H95": 0.96, "In63–Cl107": 2.54, "Hf105–Cl107": 4.79}, "other_bonds_since_the_reactants": "Zn62–O68, O67–Zn73, O74–Hf105 and Zn75–Cl107 formed, and Ga58–O67, In64–O74 and Zn73–Cl106 parted"}, {"state": "saddle 4", "is": "a saddle", "energy_eV": -0.98, "lengths_Å": {"Hf105–O109": 2.25, "H110–O100": 2.42, "H95–Cl107": 2.45, "O109–H110": 0.97, "O100–H95": 0.97, "In63–Cl107": 2.54, "Hf105–Cl107": 4.77}, "angles_deg": {"H110–O109–Hf105": 113, "Cl107–Hf105–O109": 99, "O109–H110–O100": 93, "H95–O100–H110": 142, "O100–H95–Cl107": 114, "In63–Cl107–H95": 63, "Hf105–Cl107–H95": 21}, "imaginary_wavenumber_per_cm": 27, "stiff_vibrations_per_cm": [1644, 3231, 3587, 3656, 3733, 3824], "bonded_neighbours_Å": {"In63": "O68 2.06, O82 2.16, O100 2.18, O76 2.24, O72 2.39, Cl107 2.54", "H95": "O100 0.97", "O100": "H95 0.97, Hf105 2.08, In63 2.18", "Hf105": "O94 1.96, O100 2.08, O74 2.24, O109 2.25, Cl106 2.37, Cl108 2.45", "Cl107": "In63 2.54", "O109": "H110 0.97, H111 0.99, Hf105 2.25", "H110": "O109 0.97"}, "bader_charges_e": {"In63": 1.96, "H95": 0.6, "O100": -1.27, "Hf105": 2.65, "Cl107": -0.69, "O109": -1.28, "H110": 0.63}, "gap_eV": {"r²SCAN+rVV10": 2.0, "HSE06-D3(BJ)": 2.86}, "dipole_e_Å": -1.41, "other_bonds_since_the_reactants": "O67–Zn73 and O74–Hf105 formed, and Ga58–O67, In64–O74 and Zn73–Cl106 parted"}, {"state": "intermediate 6", "is": "a minimum", "energy_eV": -0.99, "lengths_Å": {"Hf105–O109": 2.24, "H110–O100": 2.44, "H95–Cl107": 2.38, "O109–H110": 0.98, "O100–H95": 0.97, "In63–Cl107": 2.53, "Hf105–Cl107": 4.8}, "other_bonds_since_the_reactants": "O67–Zn73 and O74–Hf105 formed, and Ga58–O67 and Zn73–Cl106 parted"}, {"state": "intermediate 7", "is": "a minimum", "energy_eV": -0.5, "lengths_Å": {"Hf105–O109": 2.24, "H110–O100": 2.21, "H95–Cl107": 2.24, "O109–H110": 0.97, "O100–H95": 0.97, "In63–Cl107": 2.44, "Hf105–Cl107": 4.55}, "other_bonds_since_the_reactants": "O67–Zn73 formed, and Ga58–O67, In63–O100 and Zn73–Cl106 parted"}, {"state": "saddle 5", "is": "a saddle", "energy_eV": -0.17, "lengths_Å": {"Hf105–O109": 2.35, "H110–O100": 1.2, "H95–Cl107": 2.13, "O109–H110": 1.24, "O100–H95": 0.98, "In63–Cl107": 2.45, "Hf105–Cl107": 4.3}, "angles_deg": {"H110–O109–Hf105": 71, "Cl107–Hf105–O109": 87, "O109–H110–O100": 142, "H95–O100–H110": 120, "O100–H95–Cl107": 166, "In63–Cl107–H95": 85, "Hf105–Cl107–H95": 31}, "imaginary_wavenumber_per_cm": 890, "stiff_vibrations_per_cm": [1469, 1739, 3351, 3449, 3690, 3850], "bonded_neighbours_Å": {"In63": "O68 2.05, O82 2.11, O76 2.17, O72 2.18, Cl107 2.45", "H95": "O100 0.98", "O100": "H95 0.98, H110 1.20, Hf105 2.06", "Hf105": "O94 1.89, O100 2.06, O109 2.35, H110 2.27, Cl106 2.33, Cl108 2.42", "Cl107": "In63 2.45", "O109": "H111 0.99, H110 1.24, Ga70 2.13, Hf105 2.35", "H110": "O100 1.20, O109 1.24, Hf105 2.27"}, "bader_charges_e": {"In63": 1.93, "H95": 0.62, "O100": -1.27, "Hf105": 2.55, "Cl107": -0.66, "O109": -1.3, "H110": 0.64}, "gap_eV": {"r²SCAN+rVV10": 2.21, "HSE06-D3(BJ)": 3.33}, "dipole_e_Å": -0.89, "other_bonds_since_the_reactants": "Ga51–O68, O67–Zn73 and Ga70–O109 formed, and Ga58–O67, In63–O100 and Zn73–Cl106 parted"}, {"state": "intermediate 8", "is": "a minimum", "energy_eV": -0.69, "lengths_Å": {"Hf105–O109": 2.09, "H110–O100": 0.98, "H95–Cl107": 2.1, "O109–H110": 2.43, "O100–H95": 0.98, "In63–Cl107": 2.47, "Hf105–Cl107": 4.45}, "other_bonds_since_the_reactants": "Ga51–O68, O67–Zn73 and Ga70–O109 formed, and Ga58–O67, In63–O100 and Zn73–Cl106 parted"}, {"state": "intermediate 9", "is": "a minimum", "energy_eV": -0.57, "lengths_Å": {"Hf105–O109": 2.12, "H110–O100": 0.97, "H95–Cl107": 1.97, "O109–H110": 3.45, "O100–H95": 0.99, "In63–Cl107": 2.48, "Hf105–Cl107": 4.57}, "other_bonds_since_the_reactants": "O67–Zn73, Ga70–O109 and O74–Hf105 formed, and Ga58–O67, In63–O100 and Zn73–Cl106 parted"}, {"state": "saddle 6", "is": "a saddle", "energy_eV": 0.08, "lengths_Å": {"Hf105–O109": 2.12, "H110–O100": 0.96, "H95–Cl107": 1.28, "O109–H110": 3.74, "O100–H95": 3.09, "In63–Cl107": 3.87, "Hf105–Cl107": 5.21}, "angles_deg": {"H110–O109–Hf105": 44, "Cl107–Hf105–O109": 114, "O109–H110–O100": 55, "H95–O100–H110": 52, "O100–H95–Cl107": 88, "In63–Cl107–H95": 88, "Hf105–Cl107–H95": 62}, "imaginary_wavenumber_per_cm": 63, "stiff_vibrations_per_cm": [2938, 3606, 3731, 3770, 3821], "bonded_neighbours_Å": {"In63": "O68 2.05, O100 2.11, O82 2.12, O76 2.15, O72 2.17", "H95": "Cl107 1.28", "O100": "H110 0.96, In63 2.11, Hf105 2.15", "Hf105": "O94 1.96, O109 2.12, O100 2.15, O74 2.26, Cl106 2.40, Cl108 2.48", "Cl107": "H95 1.28", "O109": "H111 0.97, Ga70 1.97, Hf105 2.12", "H110": "O100 0.96"}, "bader_charges_e": {"In63": 1.98, "H95": 0.31, "O100": -1.28, "Hf105": 2.64, "Cl107": -0.29, "O109": -1.31, "H110": 0.6}, "gap_eV": {"r²SCAN+rVV10": 2.23, "HSE06-D3(BJ)": 3.29}, "dipole_e_Å": -1.01, "other_bonds_since_the_reactants": "O67–Zn73, Ga70–O109 and O74–Hf105 formed, and Ga58–O67 and Zn73–Cl106 parted"}, {"state": "the path's end", "is": "a minimum", "energy_eV": -0.27, "lengths_Å": {"Hf105–O109": 2.09, "H110–O100": 0.96, "H95–Cl107": 1.35, "O109–H110": 3.88, "O100–H95": 5.36, "In63–Cl107": 4.53, "Hf105–Cl107": 4.81}, "stiff_vibrations_per_cm": [2050, 3429, 3487, 3780, 3822], "bonded_neighbours_Å": {"In63": "O68 2.05, O76 2.11, O100 2.11, O82 2.12, O72 2.17", "H95": "Cl107 1.35", "O100": "H110 0.96, In63 2.11, Hf105 2.14", "Hf105": "O94 1.95, O109 2.09, O100 2.14, O74 2.25, Cl106 2.40, Cl108 2.55", "Cl107": "H95 1.35", "O109": "H111 0.98, Ga70 1.97, Hf105 2.09", "H110": "O100 0.96"}, "bader_charges_e": {"In63": 1.99, "H95": 0.39, "O100": -1.27, "Hf105": 2.64, "Cl107": -0.45, "O109": -1.32, "H110": 0.6}, "gap_eV": {"r²SCAN+rVV10": 2.25, "HSE06-D3(BJ)": 3.36}, "dipole_e_Å": -1.14, "other_bonds_since_the_reactants": "O67–Zn73, Ga70–O109 and O74–Hf105 formed, and Ga58–O67 and Zn73–Cl106 parted"}, {"state": "the surface after the step", "is": "a minimum", "lengths_Å": {"Hf105–O109": 2.12, "H110–O100": 0.96, "O109–H110": 3.76}, "stiff_vibrations_per_cm": [3604, 3769, 3783, 3824], "bonded_neighbours_Å": {"In63": "O68 2.05, O100 2.11, O82 2.12, O76 2.15, O72 2.16", "O100": "H110 0.96, In63 2.11, Hf105 2.16", "Hf105": "O94 1.96, O109 2.12, O100 2.16, O74 2.26, Cl106 2.40, Cl108 2.49", "O109": "H111 0.97, Ga70 1.97, Hf105 2.12", "H110": "O100 0.96"}, "bader_charges_e": {"In63": 1.98, "O100": -1.28, "Hf105": 2.64, "O109": -1.31, "H110": 0.6}, "gap_eV": {"r²SCAN+rVV10": 2.23, "HSE06-D3(BJ)": 3.27}, "band_edges_from_the_vacuum_eV": {"r²SCAN+rVV10": {"highest_filled": -7.3, "lowest_empty": -5.07}, "HSE06-D3(BJ)": {"highest_filled": -8.05, "lowest_empty": -4.78}}, "dipole_e_Å": -1.07, "other_bonds_since_the_reactants": "O67–Zn73, Ga70–O109 and O74–Hf105 formed, and Ga58–O67 and Zn73–Cl106 parted"}, {"state": "the leaving gas", "is": "a molecule of HCl", "lengths_Å": {"H95–Cl107": 1.28}, "stiff_vibrations_per_cm": [2969], "bonded_neighbours_Å": {"H95": "Cl107 1.28", "Cl107": "H95 1.28"}, "bader_charges_e": {"H95": 0.29, "Cl107": -0.29}, "homo_lumo_gap_eV": {"r²SCAN+rVV10": 7.77, "HSE06-D3(BJ)": 8.29}}]}, "structures": {"about": "Positions in Å of the reacting groups and the atoms that hold them, with the vacuum along +z. The slab is periodic in its plane, so two bonded atoms may be printed a cell apart. The minima and saddles are r²SCAN+rVV10's.", "the path's start": "In63 1.75 2.97 16.20; O68 1.52 1.43 14.78; Ga70 -2.46 3.45 15.13; O72 0.97 4.13 14.52; O74 -1.29 2.03 15.62; Zn75 1.50 -0.45 15.06; O76 3.90 3.15 16.39; Ga81 -2.39 6.34 16.61; O82 1.85 5.12 16.69; O94 -1.24 -0.32 17.28; H95 0.25 3.81 18.28; O100 -0.01 3.33 17.49; Hf105 -1.04 1.53 17.82; Cl106 -0.80 1.57 20.18; Cl107 1.66 0.88 17.75; Cl108 -3.32 2.33 17.93; O109 -2.38 5.59 18.57; H110 -2.11 6.17 19.30; H111 -3.30 5.32 18.70", "saddle 1": "In63 1.72 2.92 16.27; O68 1.41 1.41 14.84; Ga70 -2.51 3.49 15.11; O72 0.98 4.12 14.55; O74 -1.40 2.05 15.68; Zn75 1.49 -0.45 15.09; O76 3.87 3.19 16.38; Ga81 -2.39 6.35 16.60; O82 1.77 5.06 16.79; O94 -1.22 -0.31 17.26; H95 0.26 3.57 18.42; O100 -0.05 3.22 17.58; Hf105 -1.23 1.53 17.83; Cl106 -0.83 1.52 20.17; Cl107 1.89 0.89 17.78; Cl108 -3.52 2.18 18.00; O109 -2.47 5.66 18.57; H110 -2.17 6.22 19.29; H111 -3.41 5.46 18.69", "saddle 2": "In63 1.36 2.75 16.35; O68 0.39 1.25 15.15; Ga70 -2.81 3.80 15.22; O72 0.95 4.02 14.56; O74 -1.94 2.48 16.19; Zn75 1.33 -0.50 15.11; O76 3.52 3.32 16.27; Ga81 -2.38 6.42 16.51; O82 1.09 4.75 17.08; O94 -1.51 -0.16 17.37; H95 0.51 2.09 18.83; O100 0.03 2.37 18.04; Hf105 -1.93 1.62 17.98; Cl106 -1.83 2.01 20.38; Cl107 2.46 0.59 17.23; Cl108 -4.40 1.72 18.02; O109 -2.30 4.83 18.32; H110 -1.91 4.81 19.21; H111 -3.23 4.58 18.42", "saddle 3": "In63 1.32 2.60 16.42; O68 0.53 1.16 15.10; Ga70 -2.65 3.52 15.19; O72 0.82 3.95 14.66; O74 -1.77 2.27 16.15; Zn75 1.43 -0.57 15.10; O76 3.48 3.36 16.30; Ga81 -2.37 6.46 16.63; O82 0.70 4.48 17.27; O94 -1.49 -0.31 17.29; H95 0.70 1.29 18.61; O100 0.17 1.95 18.14; Hf105 -1.88 1.42 18.12; Cl106 -1.76 0.73 20.39; Cl107 2.64 0.55 17.18; Cl108 -4.34 1.61 17.96; O109 -1.86 3.62 18.67; H110 -0.99 4.00 18.44; H111 -2.55 4.28 18.43", "saddle 4": "In63 1.59 2.63 16.43; O68 0.98 1.26 15.02; Ga70 -2.58 3.47 15.14; O72 0.94 4.04 14.61; O74 -1.58 2.16 15.93; Zn75 1.50 -0.55 15.08; O76 3.65 3.50 16.33; Ga81 -2.33 6.44 16.59; O82 0.83 4.48 17.24; O94 -1.46 -0.36 17.25; H95 0.86 1.30 18.52; O100 0.30 1.92 18.03; Hf105 -1.72 1.41 18.04; Cl106 -1.61 0.78 20.32; Cl107 2.96 0.72 17.40; Cl108 -4.15 1.72 17.89; O109 -1.70 3.63 18.44; H110 -0.85 4.04 18.24; H111 -2.42 4.29 18.33", "saddle 5": "In63 1.72 2.76 16.09; O68 1.62 1.33 14.62; Ga70 -2.38 3.36 15.21; O72 1.05 4.12 14.53; O74 -1.01 2.08 15.42; Zn75 1.54 -0.53 14.99; O76 3.80 3.35 16.32; Ga81 -2.34 6.37 16.53; O82 0.81 4.36 17.12; O94 -1.76 -0.39 17.35; H95 0.01 2.03 18.56; O100 -0.91 2.31 18.73; Hf105 -2.48 0.99 18.42; Cl106 -2.45 0.07 20.56; Cl107 1.79 1.09 17.86; Cl108 -4.87 1.27 18.23; O109 -2.56 3.06 17.31; H110 -1.49 2.98 17.93; H111 -3.14 3.80 17.63", "saddle 6": "In63 1.67 2.91 16.18; O68 1.50 1.35 14.85; Ga70 -2.44 3.49 15.28; O72 0.98 4.14 14.53; O74 -1.22 2.01 15.58; Zn75 1.49 -0.54 14.98; O76 3.78 3.24 16.35; Ga81 -2.35 6.46 16.48; O82 1.18 4.77 17.07; O94 -1.19 -0.28 17.23; H95 2.91 0.58 19.22; O100 0.60 2.00 17.75; Hf105 -1.51 1.57 17.78; Cl106 -1.13 1.85 20.13; Cl107 3.44 1.73 19.41; Cl108 -3.91 1.03 18.10; O109 -2.30 3.46 17.25; H110 0.93 2.18 18.64; H111 -2.97 3.99 17.71", "the path's end": "In63 1.66 2.90 16.16; O68 1.49 1.35 14.83; Ga70 -2.45 3.48 15.29; O72 0.97 4.14 14.52; O74 -1.20 2.03 15.60; Zn75 1.49 -0.54 14.98; O76 3.73 3.28 16.30; Ga81 -2.34 6.48 16.53; O82 1.13 4.74 17.08; O94 -1.16 -0.26 17.23; H95 5.93 2.30 18.78; O100 0.67 1.95 17.77; Hf105 -1.44 1.59 17.80; Cl106 -1.10 2.07 20.12; Cl107 5.10 3.33 19.07; Cl108 -3.80 0.79 18.35; O109 -2.42 3.35 17.26; H110 0.99 2.13 18.66; H111 -3.00 3.99 17.72"}, "notes_on_the_results": {"doubts": ["The path's start lies 0.94 eV above the adsorbed complex. No path up to it was converged, so a higher saddle may lie there. Or a much easier way may start from that complex.", "Intermediate 7 lies 0.49 eV above intermediate 6. No path up to it was converged, so a higher saddle may lie there.", "By intermediate 3, Ga58–O67 parted too. The equation doesn't show that, and the energies include it.", "At saddle 6 none of the step's own bonds is clearly forming or breaking: each is either well beyond a bond's length or little changed by the unstable mode, in which H95 moves most. So it's either a very loose saddle or that of another motion on the way, such as a group's turning. Values that rest on it are this path's, and a better path may lie lower."]}, "run_times": ["search for the lowest product with the learned potential PET-MAD and D3(BJ), 2 runs (110 to 111 atoms): 505 to 791 s each on 16 vCPUs (AMD EPYC, Intel Xeon).", "first guesses at the step's saddles with the learned potential PET-MAD and D3(BJ), 3 runs (110 to 111 atoms): 360 to 506 s each on 16 vCPUs (AMD EPYC, Intel Xeon).", "relaxations with a learned potential, and not DFT, 4 runs (108 to 111 atoms): 28 to 57 s each on one shared H100.", "checks of the proposed structures with the learned potential PET-MAD and D3(BJ), 4 runs (110 to 111 atoms): 42 to 1,568 s each on 8 vCPUs (AMD EPYC, Intel Xeon).", "r²SCAN+rVV10 relaxation in our DFT code, with the learned potential PET-MAD choosing the steps, 34 runs (105 to 111 atoms): 51 to 242 s each on 16 vCPUs (AMD EPYC, AMD EPYC 9755, Intel Xeon).", "r²SCAN+rVV10 single point in our DFT code, with a search for lower electronic states, 54 runs (105 to 111 atoms): 71 to 393 s each on 16 vCPUs (AMD EPYC, AMD EPYC 9755, Intel Xeon, Intel Xeon 6975P-C).", "r²SCAN+rVV10 relaxation of a molecule in our DFT code, with the learned potential PET-MAD choosing the steps, 4 runs (2 to 5 atoms): 12 to 38 s each on 8 vCPUs (AMD EPYC, Intel Xeon).", "r²SCAN+rVV10 single point of a molecule in our DFT code, with a search for lower electronic states, 4 runs (2 to 5 atoms): 15 to 42 s each on 8 vCPUs (AMD EPYC, AMD EPYC 9755, Intel Xeon).", "relaxations with the learned potential PET-MAD and D3(BJ), 2 runs (108 to 109 atoms): 151 to 158 s each on 16 vCPUs (AMD EPYC, Intel Xeon).", "search for the step's paths with the learned potential PET-MAD and D3(BJ), 2 runs (111 atoms): 5,203 to 12,006 s each on 16 vCPUs (AMD EPYC, Intel Xeon).", "searches for saddles and their ends with a learned potential, and not DFT, 6 runs (111 atoms): 17 to 750 s each on one shared H100.", "turning groups about their bonds, with no energies, 2 runs: 2 to 4 s each on 4 vCPUs (AMD EPYC, Intel Xeon).", "r²SCAN+rVV10 search for saddles and their ends in our DFT code, with the learned potential PET-MAD choosing the steps, 4 runs (111 atoms): 1,232 to 6,064 s each on 16 vCPUs (AMD EPYC, Intel Xeon).", "rev-vdW-DF2 single point in our DFT code, with a search for lower electronic states, 4 runs (108 to 109 atoms): 65 to 97 s each on 16 vCPUs (AMD EPYC 9755, Intel Xeon).", "RPBE single point in our DFT code, with a search for lower electronic states, 4 runs (108 to 109 atoms): 31 to 72 s each on 16 vCPUs (AMD EPYC, AMD EPYC 9755, Intel Xeon).", "HSE06-D3(BJ) single point in our DFT code, with a search for lower electronic states, 3 runs (108 to 109 atoms): 17 to 28 s each on one H100.", "ωB97M-V single point in our DFT code, with a search for lower electronic states, 3 runs (108 to 109 atoms): 26 to 37 s each on one H100.", "rev-vdW-DF2 single point of a molecule in our DFT code, with a search for lower electronic states, 3 runs (2 to 3 atoms): 11 to 30 s each on 8 vCPUs (AMD EPYC, AMD EPYC 9755).", "RPBE single point of a molecule in our DFT code, with a search for lower electronic states, 3 runs (2 to 3 atoms): 6 to 16 s each on 8 vCPUs (AMD EPYC, AMD EPYC 9755).", "HSE06-D3(BJ) single point of a molecule in our DFT code, with a search for lower electronic states, 3 runs (2 to 3 atoms): 12 to 31 s each on 8 vCPUs (AMD EPYC, AMD EPYC 9755).", "ωB97M-V single point of a molecule in our DFT code, with a search for lower electronic states, 3 runs (2 to 3 atoms): 34 to 64 s each on 8 vCPUs (AMD EPYC, AMD EPYC 9755).", "rev-vdW-DF2 single points on 10 structures in our DFT code, with a search for lower electronic states (111 atoms): 411 s on 16 vCPUs (AMD EPYC).", "RPBE single points on 10 structures in our DFT code, with a search for lower electronic states (111 atoms): 401 s on 16 vCPUs (Intel Xeon).", "HSE06-D3(BJ) single points on 10 structures in our DFT code, with a search for lower electronic states (111 atoms): 257 s on one H100.", "ωB97M-V single points on 10 structures in our DFT code, with a search for lower electronic states (111 atoms): 265 s on one H100.", "r²SCAN+rVV10 force constants by finite differences in our DFT code, 16 runs (108 to 111 atoms): 479 to 3,079 s each on 16 vCPUs (AMD EPYC, AMD EPYC 9755, Intel Xeon, Intel Xeon 6975P-C).", "r²SCAN+rVV10 force constants by finite differences in our DFT code, 3 runs (2 to 3 atoms): 35 to 64 s each on 8 vCPUs (AMD EPYC, AMD EPYC 9755).", "HSE06-D3(BJ) single point in our DFT code, with a search for lower electronic states (108 atoms): 315 s on 16 vCPUs (AMD EPYC).", "ωB97M-V single point in our DFT code, with a search for lower electronic states (108 atoms): 1,540 s on 16 vCPUs (Intel Xeon).", "rev-vdW-DF2 single points on 4 structures in our DFT code, with a search for lower electronic states (111 atoms): 368 s on 16 vCPUs (Intel Xeon).", "RPBE single points on 4 structures in our DFT code, with a search for lower electronic states (111 atoms): 205 s on 16 vCPUs (AMD EPYC 9755).", "HSE06-D3(BJ) single points on 4 structures in our DFT code, with a search for lower electronic states (111 atoms): 58 s on one H100.", "ωB97M-V single points on 4 structures in our DFT code, with a search for lower electronic states (111 atoms): 117 s on one H100."]}